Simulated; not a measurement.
{"formula": "W2Ga5", "space_group": "P4/mbm", "property": "Raman spectrum", "method": {"name": "harmonic modes at Γ, from force constants by perturbation theory in r²SCAN", "program": "The DFT code, with our own scripts for the modes and their symmetries", "known_error": "In our tests on 8 metals, half of 23 measured Raman lines were met within 2.1%, but three were 13 to 15% off."}, "notes": ["The lines' areas aren't calculated.", "The k-points can move a metal's low modes far: in our tests a denser mesh raised one by half in one metal, and made a large imaginary one real in another.", "The values leave out spin–orbit coupling."], "caution": "Some of these results are doubtful; see the notes after them.", "structure": {"cell": {"a": 9.075, "c": 2.706}, "sites": [["W", "4g", 0.1794, 0.6794, 0], ["Ga", "2c", 0, 0.5, 0.5], ["Ga", "8j", 0.0583, 0.1993, 0.5]], "relaxed_in": "r²SCAN", "starting_structure": "a calculated one from the Materials Project"}, "values": {"lines_allowed_by_symmetry": 12, "strongest_line_cm-1": null, "strongest_line_percent_of_area": null, "strongest_line_efficiency_1e-9_per_cm_per_sr": null, "total_efficiency_1e-9_per_cm_per_sr": null, "lines": [{"frequency_cm-1": 42, "symmetry": "Eg", "kinetic_energy_and_motion": "W 91%"}, {"frequency_cm-1": 72, "symmetry": "B1g", "kinetic_energy_and_motion": "Ga 92%"}, {"frequency_cm-1": 83, "symmetry": "B2g", "kinetic_energy_and_motion": "Ga 95%"}, {"frequency_cm-1": 86, "symmetry": "Eg", "kinetic_energy_and_motion": "Ga 93%"}, {"frequency_cm-1": 91, "symmetry": "Eg", "kinetic_energy_and_motion": "Ga 99%"}, {"frequency_cm-1": 97, "symmetry": "B1g", "kinetic_energy_and_motion": "W 74%, Ga 26%"}, {"frequency_cm-1": 107, "symmetry": "A1g", "kinetic_energy_and_motion": "W 64%, Ga 36%"}, {"frequency_cm-1": 138, "symmetry": "A1g", "kinetic_energy_and_motion": "Ga 99%"}, {"frequency_cm-1": 153, "symmetry": "B2g", "kinetic_energy_and_motion": "W 92%"}, {"frequency_cm-1": 211, "symmetry": "A1g", "kinetic_energy_and_motion": "Ga 65%, W 35%"}, {"frequency_cm-1": 254, "symmetry": "B2g", "kinetic_energy_and_motion": "Ga 96%"}, {"frequency_cm-1": 260, "symmetry": "B1g", "kinetic_energy_and_motion": "Ga 83%, W 17%"}], "optical_modes_by_where_symmetry_allows_them": {"Raman": "3A1g + 3B1g + 3B2g + 3Eg", "infrared": "2A2u + 7Eu", "neither Raman nor infrared": "A1u + 3A2g + 3B1u + B2u"}}, "ground_state": {"method": "r²SCAN", "program": "dft", "energy_above_hull_meV_per_atom": 125, "magnetic_order": "none"}, "notes_on_the_results": {"notes": ["In r²SCAN the crystal has no gap, so any laser would be in resonance.", "A separate calculation of its harmonic spectrum, by frozen waves, found no imaginary mode at its own wavevectors."]}, "run_times": {"this_property": ["r²SCAN DFPT Γ-point phonons with their ground state (14 atoms, 384 k-points): 23 min on 16 vCPUs (Intel Xeon)."]}}